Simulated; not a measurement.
{"formula": "InTi4S8", "space_group": "F-43m", "property": "electric field gradients and quadrupole couplings", "method": {"name": "r²SCAN", "program": "dft", "known_error": "In our tests on 74 crystals, none a known magnet or with a U, 83 quadrupole couplings lay typically 10% from the measured ones, but small ones can be far off, and in four salts with nearly degenerate d orbitals Fe's Mössbauer splittings were mostly 1.6 to 3 times too large."}, "notes": ["The gradients are for atoms at rest. Vzz is the tensor's principal value of largest size. A coupling is the size of eQVzz/h, for the isotope's tabulated quadrupole moment Q (Stone, IAEA, INDC(NDS)-0833, 2021). A site's number counts its element's sites in the structure's order.", "Spin–orbit coupling is left out, which can move the gradients at and beside In. In our tests it moved some heavy elements' by next to nothing, and Bi's in Bi₂Se₃ by over half.", "The gradients are those of the magnetic state, whose order, uneven filling of the orbitals or slight distortion can give a site a gradient or an asymmetry that the structure's symmetry forbids. Where it makes a site's atoms differ, the largest is given. An NQR line leaves out the hyperfine field of that order, which would split it.", "The remaining notes are on the crystal's structure and ground state.", "r²SCAN can give a metal moments that are too large, or that the real one lacks, and can choose the wrong order."], "caution": "Some of these results are doubtful; see the notes after them.", "values": {"sites": {"In": {"Vzz_1e21_V_per_m2": -0.02}, "Ti": {"Vzz_1e21_V_per_m2": 1.27, "asymmetry": 0.05, "Vzz_axis": "along ⟨111⟩", "isotope": "49Ti", "quadrupole_coupling_size_MHz": 7.56, "highest_NQR_line_MHz": 1.62}, "S1": {"Vzz_1e21_V_per_m2": 6.81, "asymmetry": 0.01, "isotope": "33S", "quadrupole_coupling_size_MHz": 11.4, "highest_NQR_line_MHz": 5.71}, "S2": {"Vzz_1e21_V_per_m2": -0.72, "asymmetry": 0.05, "isotope": "33S", "quadrupole_coupling_size_MHz": 1.21, "highest_NQR_line_MHz": 0.604}}}, "structure": {"cell": {"a": 10.185}, "sites": [["In", "4a", 0, 0, 0], ["Ti", "16e", 0.3887, 0.3887, 0.3887], ["S", "16e", 0.1387, 0.1387, 0.1387], ["S", "16e", 0.6223, 0.6223, 0.6223]], "relaxed_in": "r²SCAN", "starting_structure": "a calculated one, made by putting other elements into a structure from the Materials Project or the Crystallography Open Database and relaxing it with the learned potential PET-OMat"}, "ground_state": {"method": "r²SCAN", "program": "dft", "energy_above_hull_meV_per_atom": 2, "magnetic_order": "antiferromagnetic"}, "notes_on_the_results": {"notes": ["Among the atoms of Ti, Vzz lies along 4 different directions.", "At In, S1 and S2, a coarser mesh of k-points may change the gradient by up to a quarter, or by 0.04 × 10²¹ V/m² where it is small.", "At In the asymmetry comes out as 0.00, and 115In's coupling and highest NQR line as 0.457 and 0.076 MHz. Only Vzz is given as a value, and it shows only that the gradient is near zero, since in a metal so small a one may be mostly the k-mesh's noise.", "The remaining notes are on the crystal's structure and ground state.", "The ground state's bands, in r²SCAN, touch or overlap only slightly, and that functional can close a real gap."]}, "run_times": {"this_property": ["r²SCAN single point with electric field gradients, 2 runs (26 atoms, spin-polarised): 43 s (96 k-points) and 69 s (245 k-points) on 16 vCPUs (AMD EPYC)."]}}